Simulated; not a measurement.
{"property": "formation energy and charge levels of a defect in a 2D semiconductor or insulator", "host": "monolayer ZrS₂ (1T)", "formula": "ZrS2", "defect": "an interstitial of Cu inside the layer", "symbol": "Cu_i", "series": ["Interstitials in monolayer ZrS₂, with what is put in changing", "Monolayers with Cu as an interstitial, with the host changing"], "method": "Plane-wave PAW DFT, on a free-standing monolayer that repeats only in its plane, with no symmetry and no vibrations. r²SCAN+rVV10 made 8 rough relaxations in a cell of 36 sites at one k-point, from different sites, and from the lowest neutral shapes among 120 relaxations in a learned potential. The search had no starts from the learned potential PET-MAD. In 3,051 other cases its starts gave a neutral form over 0.1 eV (4% of a typical gap) below the other first starts' in 1.0%, and such a form of another defect in 2.4%. That test covered only neutral states.", "no_result": "No interstitial was found, since from every start the neutral atom came out of the layer or displaced another. In the lowest of their ends: One Cu lies 0.45 Å beyond the sheet's outer plane of atoms, in line with a site of S on the sheet's far side along the normal, with 3 S at 2.20 Å and 3 Zr at 2.90 (×2) and 2.92 Å.", "run_times": ["r²SCAN+rVV10 single point (36 atoms): 11 s on 4 vCPUs (AMD EPYC).", "r²SCAN+rVV10 rough relaxations of the search, up to eight in turn, in the DFT code, 2 runs (37 atoms): 194 to 1,133 s each on 4 vCPUs (AMD EPYC 9755).", "relaxations with a learned potential, and not DFT (37 atoms): 3 s on one shared H100."]}